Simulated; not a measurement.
{"formula": "BiSb7Te12", "space_group": "C2/m", "property": "spin–orbit splittings at the band edges", "method": {"name": "r²SCAN with spin–orbit coupling", "program": "dft", "known_error": "In our tests on 11 semiconductors with no atom heavier than tellurium, r²SCAN's split-off energies were typically 5% under the measured ones (in Carrier and Wei, arXiv:cond-mat/0403409), while its gaps are usually too narrow, and its spin splittings have had only one test against measurement (Sakano et al., arXiv:1205.3005)."}, "notes": ["The bands, and so the gap, were made self-consistent with spin–orbit coupling, with no atom moved.", "The crystal has an inversion, which with time reversal keeps every level twofold, so no band's spins are split.", "The ground state's gap with the coupling is from another run, whose band edges were sought in another way.", "Coordinates of k are in the reciprocal axes of the conventional cell.", "The remaining notes are on the crystal's structure and ground state.", "The ground state's band edges weren't searched for again with spin–orbit coupling, so its gap with that may be too wide. The ground state's two gaps alone don't show whether spin–orbit coupling has inverted the bands.", "Without spin–orbit coupling, the gap in r²SCAN+rVV10 of a compound of Pb, Bi or Po can be far wider than the real one, as it is in PbTe and Bi₂Te₃.", "With spin–orbit coupling a gap in r²SCAN+rVV10 is usually too narrow, unless the bands are inverted, so it needn't be nearer the real one than the gap without."], "caution": "Some of these results are doubtful; see the notes after them.", "values": {"r²SCAN_gap_without_the_coupling_eV": 0.34, "r²SCAN_gap_with_the_coupling_eV": 0.12, "valence_top_at": "near k = (0, 0, 0.08)", "conduction_bottom_at": "near k = (0, 0, 0.17)", "valence_spin_splitting_meV": 0, "valence_spin_splitting_coefficient_α_eV_Å": 0, "conduction_spin_splitting_meV": 0, "conduction_spin_splitting_coefficient_α_eV_Å": 0}, "structure": {"cell": {"a": 14.898, "b": 17.192, "c": 11.474, "beta": 115.62}, "sites": [["Bi", "4i", 0.1035, 0, 0.8066], ["Sb", "4i", 0.3949, 0, 0.1879], ["Sb", "8j", 0.1004, 0.2498, 0.8055], ["Sb", "8j", 0.146, 0.375, 0.1919], ["Sb", "8j", 0.1477, 0.1257, 0.1908], ["Te", "2a", 0, 0, 0], ["Te", "2b", 0, 0.5, 0], ["Te", "4g", 0, 0.2499, 0], ["Te", "4i", 0.2198, 0, 0.6411], ["Te", "4i", 0.2852, 0, 0.3531], ["Te", "8j", 0.0341, 0.3754, 0.3547], ["Te", "8j", 0.0393, 0.1284, 0.3591], ["Te", "8j", 0.215, 0.2503, 0.6455], ["Te", "8j", 0.2491, 0.3741, -0.0004]], "relaxed_in": "r²SCAN+rVV10", "starting_structure": "an ordered model of a disordered alloy, made by putting other elements into a structure from the Materials Project or the Crystallography Open Database and relaxing it with the learned potential PET-OMat"}, "ground_state": {"method": "r²SCAN+rVV10", "program": "dft", "energy_above_hull_meV_per_atom": 0, "magnetic_order": "none"}, "notes_on_the_results": {"notes": ["In so narrow a gap the coupling may have inverted the bands, which this calculation doesn't check.", "Without the coupling, the conduction edge at Γ has three levels within 131 meV. With it, the second pair of levels there lies 521 meV higher than the first, and the third 571 meV higher. The closest fit to one threefold level has a split-off energy of 535 meV. That doesn't count as a value, since the coupling may have carried them past the other edge.", "Without the coupling, the valence edge isn't a threefold level that lies clear of the other bands, so it gets no split-off energy."]}, "run_times": {"this_property": ["r²SCAN single point (40 atoms, 8 k-points): 31 s on 4 vCPUs (Intel Xeon).", "r²SCAN single point (40 atoms, 36 k-points): 30 s on 16 vCPUs (AMD EPYC).", "r²SCAN single point with band energies, 4 runs (40 atoms, 3×3×3 k-mesh): from 37 s (bands at 30 k-points) to 77 s (bands at 59 k-points) on 16 vCPUs (AMD EPYC), summing to 3.2 min.", "r²SCAN+SOC single point with band energies (40 atoms, 12 k-points, with a search for the band edges over many further k-points): 2.9 min on 16 vCPUs (AMD EPYC).", "Together these used 1.8 vCPU-hours."]}}